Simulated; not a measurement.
{"formula": "Sr2AgAu4Ge3", "space_group": "P-4m2", "property": "plasma frequency and Fermi velocity", "method": {"name": "r²SCAN", "program": "The DFT code and BoltzTraP2 26.3.1", "known_error": "In our tests on 28 metals, its plasma frequencies missed the measured ones by 13% in the median and were mostly too high, most of all in the magnets Fe and FeSn, at 1.7 and 2.6 times the measured."}, "notes": ["BoltzTraP2 interpolated the bands from 234 irreducible k-points. The sums over the Fermi surface are at 300 K, without spin–orbit coupling. The plasma frequency is Drude's, unscreened. All electrons are taken to have one mean free path λ, which isn't calculated. Correlations that make electrons heavier are left out."], "structure": {"cell": {"a": 4.534, "c": 10.615}, "sites": [["Sr", "2g", 0, 0.5, 0.2525], ["Ag", "1a", 0, 0, 0], ["Au", "1c", 0.5, 0.5, 0.5], ["Au", "1d", 0, 0, 0.5], ["Au", "2g", 0, 0.5, 0.8629], ["Ge", "1b", 0.5, 0.5, 0], ["Ge", "2g", 0, 0.5, 0.6268]], "relaxed_in": "r²SCAN", "starting_structure": "a calculated one from the Alexandria database"}, "values": {"plasma_frequency_eV": 4.4, "rms_fermi_velocity_1e5_m_per_s": 6.95, "resistivity_times_mean_free_path_1e-16_ohm_m2": 18.5, "lowest_plasma_frequency_eV": 3.64, "highest_plasma_frequency_eV": 4.74, "resistivity_times_mean_free_path_along_best_axis_1e-16_ohm_m2": 15.8, "resistivity_times_mean_free_path_along_worst_axis_1e-16_ohm_m2": 28.3}, "ground_state": {"method": "r²SCAN", "program": "dft", "energy_above_hull_meV_per_atom": 19, "magnetic_order": "none"}, "notes_on_the_results": {"notes": ["The plasma frequency is 4.74 eV in the ab plane and 3.64 along c, with a root mean square of 4.40. On their own k-mesh, these sums have 0.33 states per eV and atom at the Fermi level.", "The resistivity times λ is 15.8 × 10⁻¹⁶ Ω m² in the ab plane and 28.3 along c, with a harmonic mean of 18.5."]}, "run_times": {"this_property": ["r²SCAN single point with band energies (10 atoms, 196 k-points, bands at 42 k-points): 28 s on 4 vCPUs (AMD EPYC).", "r²SCAN single point with band energies, 4 runs (10 atoms, 196 k-points): from 16 s (bands at 105 k-points) to 38 s (bands at 320 k-points) on 16 vCPUs (AMD EPYC), summing to 2.0 min.", "BoltzTraP2, band interpolation and Boltzmann transport, 3 runs (10 atoms, 6 bands): from 4 s (42 irreducible k-points) to 9 s (234 irreducible k-points) on 4 vCPUs (AMD EPYC), summing to 18 s.", "Together these used 36 vCPU-minutes."]}}